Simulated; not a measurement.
{"formula": "V7S8", "space_group": "P-1", "property": "vacancy", "of": {"defect": "S vacancy", "site": ["S", "2i", 0.1694, 0.549, 0.2385], "charge": 0}, "method": {"name": "r²SCAN supercell, relaxed in a fixed cell", "program": "dft", "known_error": "In 25 pure metals the vacancy's energy was 0.3 eV from the measured one on average and up to 1.1 eV off; no alloy or metallic compound was checked, and of magnetic compounds only two oxides, whose O vacancies were 0.3 and 0.9 eV too high."}, "notes": ["It is in a ferrimagnetic supercell of 60 atoms that repeats every 10.8 Å.", "In the compound the chemical potential of S is at most its element's, and wherever it is lower, the vacancy costs less by as much.", "An element's sites are numbered in the order in which the structure lists them.", "The remaining notes are on the crystal's structure and ground state.", "A non-collinear magnetic order, of which none was calculated, may be lower.", "r²SCAN can give a metal moments that are too large, or that the real one lacks, and can choose the wrong order.", "r²SCAN's large moments on V made several metals' volumes over 5% too large in our tests."], "caution": "The crystal's structure or ground state is in some doubt; see the notes after the results.", "structure": {"cell": {"a": 6.925, "b": 7.015, "c": 6.731, "alpha": 58.68, "beta": 75.11, "gamma": 60.7}, "sites": [["V", "1a", 0, 0, 0], ["V", "1c", 0, 0.5, 0], ["V", "1d", 0.5, 0, 0], ["V", "2i", -0.0053, 0.7317, 0.498], ["V", "2i", 0.4914, 0.259, 0.4848], ["S", "2i", 0.1669, 0.0392, 0.2588], ["S", "2i", 0.1694, 0.549, 0.2385], ["S", "2i", 0.334, 0.9603, 0.7484], ["S", "2i", 0.3326, 0.4561, 0.7438]], "relaxed_in": "r²SCAN", "starting_structure": "a calculated one from the Alexandria database"}, "values": {"formation_energy_with_its_atom_put_in_its_element_eV": 4.1, "the_same_with_no_atom_moved_eV": 4.19, "element_as": "orthorhombic S₈ (space group Fddd)", "change_of_net_moment_muB": -0.1}, "ground_state": {"method": "r²SCAN", "program": "dft", "energy_above_hull_meV_per_atom": 8, "magnetic_order": "ferrimagnetic", "kind_of_order_is_decided_in_this_method": false}, "notes_on_the_results": {"notes": ["Of the sites that DFT relaxed, the cheapest is S2.", "Relaxing moves the nearest atoms: 5 V by between 0.06 Å inwards and 0.06 Å outwards.", "A learned potential (PET-OMat) gave DFT its first guesses. It also pushed the atoms around this vacancy to look for other minima, and the lowest that it reached in that way led DFT to the same energy as another starting structure. Also relaxed: S4, 0.01 eV higher (its largest move is V's 0.15 Å); S1, 0.04 eV higher (its largest move is V's 0.06 Å); another S4, 0.05 eV higher (its largest move is V's 0.16 Å); another S2, 0.05 eV higher; another S1, 0.11 eV higher; S3, 0.12 eV higher; another S3, 0.16 eV higher. Part of that comparison is only on the relaxation's coarser k-points.", "The remaining notes are on the crystal's structure and ground state.", "The magnetic order is undecided, since the lowest states are too close to rank with confidence.", "In its magnetic order, a distortion shifts atoms by up to 0.04 Å, which is averaged out in the structure that is given.", "The ground state's bands, in r²SCAN, touch or overlap only slightly, and that functional can close a real gap."]}, "run_times": {"this_property": ["The learned potential PET-OMat, relaxations of a supercell with a vacancy (59 atoms, 8 defect positions): 2.6 min on 16 vCPUs (AMD EPYC).", "r²SCAN relaxation in a fixed cell, 11 runs (3×3×3 k-mesh, spin-polarised): from 3.4 min (59 atoms, 6 steps) to 9.4 min (59 atoms, 8 steps) on 16 vCPUs (Intel Xeon), summing to 62 min.", "r²SCAN single point, 18 runs (spin-polarised): from 25 s (15 atoms, 108 k-points) to 16 min (59 atoms, 180 k-points) on 16 vCPUs, summing to 1.8 h.", "Together these used 46 vCPU-hours.", "Its runs, timed or not, include those on the perfect crystal, but not any shared ones behind its element's energy."]}}